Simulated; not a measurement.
{"formula": "EuF2", "space_group": "Fm-3m", "property": "relaxed structure and ground state", "method": {"name": "r²SCAN0", "program": "our DFT code", "in_general": "The crystal is relaxed with density functional theory in our DFT code, a plane-wave PAW code, using r²SCAN0, a hybrid of r²SCAN with a quarter of exact exchange, with spin. DFT starts from a learned potential's guess (PET-MAD or PET-OMat) where that lies near the starting structure, and from the starting structure too where the guess goes far. A few collinear magnetic orders are tried wherever a moment survives, and the relaxation keeps the starting symmetry unless such an order lowers it. All this is at 0 K, for perfectly ordered crystals, without zero-point energy, spin–orbit coupling, a Hubbard U or long-range dispersion forces. Here r²SCAN relaxes each crystal first and searches its magnetic orders. r²SCAN0 then relaxes it again on a coarser k-mesh, and its energy is corrected to the usual mesh by the change that r²SCAN shows between the two. In HSE06, where we tested it, that leaves an error of about 2 meV per atom in an insulator, and up to 20 in a metal. Where both functionals give a crystal no moments and a gap of over 0.15 eV, and r²SCAN shows that the coarser mesh displaces its structure, that is corrected in the same way.", "caveats": ["With divalent europium a hybrid's gap can depend on the code. In HSE06, on the same structures of 18 such crystals, VASP's gap was 6 to about 75% narrower than that of our DFT code, with a median of 13%. The difference was mostly about 0.2 eV, so it matters most in narrow gaps. Our DFT code is probably nearer to HSE06's own result, since its all-electron and PAW gaps agreed within 3% in three such crystals, though no independent code has confirmed that."]}, "notes": ["Eu's 4f electrons are in the valence. Functionals often place such levels poorly, and we haven't tested r²SCAN0 on them."], "caution": "Some of these results are doubtful; see the notes after them.", "structure": {"cell": {"a": 5.813}, "sites": [["Eu", "4a", 0, 0, 0], ["F", "8c", 0.25, 0.25, 0.25]], "relaxed_in": "r²SCAN0", "starting_structure": "a measured one from the Crystallography Open Database", "before_relaxation": {"space_group": "Fm-3m", "cell": {"a": 5.796}, "sites": [["Eu", "4a", 0, 0, 0], ["F", "8c", 0.25, 0.25, 0.25]]}}, "values": {"volume_Å3_per_atom": 16.37, "density_g_per_cm3": 6.42, "formation_energy_eV_per_atom": -4.214, "band_gap_eV": 3.37, "least_direct_gap_eV": 3.41, "magnetic_order": "ferromagnetic", "net_spin_moment_μB_per_formula_unit": 7.0, "largest_atomic_spin_moment_μB": 6.84}, "measured": ["Measured at an unlisted temperature: a = 5.796 Å (Naturwissenschaften 26, 495, 1938; COD 1010395). Cells that old were often given in kX units, and so may be 0.2% too short. The relaxed volume is 0.9% larger."], "notes_on_the_results": {"notes": ["Relaxed EuF₂: space group Fm-3m, 3 atoms in the primitive cell, 16.37 Å³ per atom, 6.42 g/cm³", "Neighbours: Eu has 8 F at 2.52 Å [EuF₈ cube]. F has 4 Eu at 2.52 Å.", "Formation energy: −4.214 eV per atom, from distorted bcc Eu (space group Cmme, antiferromagnetic in the lowest state that our search found in r²SCAN0) and F₂ molecules.", "Magnetism: ferromagnetic, with a net moment of 7.00 μB per formula unit (μ₀M = 1.661 T). The moments within atomic spheres, whose radii are about 0.4 of each atom's shortest bond and so grow with it, are Eu 6.84 μB. r²SCAN's lowest order has no gap, so the orders were also searched in r²SCAN with a U, and its best with opposed spins was then relaxed in r²SCAN0, as were parallel spins. In r²SCAN0 it lies 0.3 meV per Eu below them, which is too little to rank them. In r²SCAN itself, the best order with opposed spins lies 1.3 meV per Eu above parallel spins.", "r²SCAN0 began from r²SCAN's result, and ran on a coarser k-mesh. r²SCAN makes this crystal a metal, unlike r²SCAN0, so it can't correct the energy for that mesh, which may leave it off by a few meV per atom.", "r²SCAN had relaxed the crystal to 16.32 Å³ per atom.", "Band gap (r²SCAN0): 3.37 eV, indirect, from X to Γ. Both edges belong to the majority spin. The least direct gap within one spin is 3.41 eV, at Γ. On this structure r²SCAN's gap is 0.05 eV, and its least direct gap within one spin is 0.15 eV."]}, "run_times": {"this_calculation": ["Our DFT code, r²SCAN single point, 13 runs (spin-polarised): from 2 s (3 atoms, 8×8×8 k-mesh, light settings) to 31 s (6 atoms, 864 k-points) on 4 vCPUs (Intel Xeon), summing to 2.4 min.", "Our DFT code, r²SCAN single point, 2 runs (spin-polarised): 14 s (6 atoms, 2,048 k-points) and 42 s (12 atoms, 1,024 k-points) on 16 vCPUs (Intel Xeon).", "Our DFT code, r²SCAN relaxation (3 atoms, 9×9×9 k-mesh, spin-polarised, 4 steps): 9 s on 4 vCPUs (Intel Xeon).", "Our DFT code, r²SCAN relaxation (3 atoms, 16×16×16 k-mesh, spin-polarised, 2 steps): 9 s on 16 vCPUs (Intel Xeon).", "Our DFT code, r²SCAN+U single point, 10 runs (spin-polarised): from 3 s (3 atoms, 6×6×6 k-mesh) to 38 s (12 atoms, 256 k-points) on 4 vCPUs (Intel Xeon), summing to 1.8 min.", "Our DFT code, r²SCAN0 single point, 7 runs (spin-polarised): from 23 s (3 atoms, 8×8×8 k-mesh) to 3.7 min (6 atoms, 256 k-points) on 16 vCPUs (Intel Xeon), summing to 10 min.", "Our DFT code, PBEsol+U single point, 3 runs (spin-polarised): from 2 s (3 atoms, 4×4×4 k-mesh) to 4 s (6 atoms, 32 k-points) on 4 vCPUs (Intel Xeon), summing to 9 s.", "Our DFT code, r²SCAN0 relaxation, 3 runs (spin-polarised, 3 steps): from 7.1 min (6 atoms, 256 k-points) to 7.7 min (3 atoms, 8×8×8 k-mesh) on 16 vCPUs (Intel Xeon), summing to 22 min.", "Our DFT code, r²SCAN single point with band energies, 2 runs (3 atoms, 16×16×16 k-mesh, spin-polarised): 14 s (bands at 145 k-points) and 16 s (bands at 5 k-points) on 4 vCPUs (Intel Xeon).", "Our DFT code, r²SCAN0 single point with band energies (3 atoms, 5×5×5 k-mesh, bands at 1 k-point, spin-polarised): 10 s on 16 vCPUs (Intel Xeon).", "Together these used 9.3 vCPU-hours."]}}